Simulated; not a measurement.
{"formula": "In2TiO5", "space_group": "Pnma", "property": "point defect", "of": {"defect": "Nb on Ti's site"}, "method": {"name": "r²SCAN supercell at one k-point, searched from several starting structures in PBEsol, relaxed in VASP, given its energies by single points in our DFT code, corrected for its size, and set against HSE06's band edges", "program": "VASP 6.6.1 for the supercells' structures, with our DFT code for their energies, our DFT code for the band edges and the permittivity, and pydefect 0.10.1 for the correction", "known_error": "Twenty donors' levels were 0.15 eV from measured ones on average, but the seven deeper than 0.1 eV were 0.4 off and the worst 1.4; formation energies were 0.5 eV off for Schottky and Frenkel pairs, nearly all in halides, and a like calculation of neutral oxygen vacancies was 0.8 eV off. All those tests but the oxygen vacancies' had VASP's energies for the supercells, and not our DFT code's. The cells weren't relaxed again in our DFT code, which would usually change the energies only slightly."}, "notes": ["Charges from +1 to −1 were calculated, in a supercell of 128 atoms whose images lie 10.1 Å apart. There, at one mean-value k-point, away from Γ, VASP relaxed eight defect structures with PBEsol, and then, with r²SCAN, the best at each charge that the defect held. A relaxation stops, often at its first step in the second functional, once it is predicted to gain under 4 meV more in the first or 8 meV in the second, and that gain is counted. One that runs out of steps may have up to 50 meV left. The size correction (after Kumagai and Oba) uses a static permittivity of 18 to 28 by axis.", "Only the nearest neighbours are listed, so longer bonds may be left out. In such a compound of Ti, HSE06's gap may be too wide as well as too narrow, and the levels' depths err with it. The edges' error also passes into the formation energies of charged states, and of those with a shallow or localised carrier.", "The remaining notes are on the crystal's structure and ground state.", "The gap in r²SCAN is typically 20 to 30% too narrow, by our tests."], "caution": "Some of these results are doubtful; see the notes after them.", "structure": {"cell": {"a": 7.277, "b": 3.5, "c": 14.955}, "sites": [["In", "4c", 0.0999, 0.25, 0.0835], ["In", "4c", 0.1725, 0.25, 0.7395], ["Ti", "4c", 0.1088, 0.25, 0.4222], ["O", "4c", 0.2411, 0.25, 0.3195], ["O", "4c", 0.3464, 0.25, 0.4957], ["O", "4c", 0.3714, 0.25, 0.1487], ["O", "4c", 0.4264, 0.25, 0.9545], ["O", "4c", 0.4391, 0.25, 0.6756]], "relaxed_in": "r²SCAN", "starting_structure": "a calculated one from the Materials Project"}, "values": {"host_band_gap_eV": 3.69, "stable_charges": [1, 0], "further_charges_may_be_stable": true, "transition_levels": [{"charges": "+1/0", "above_valence_band_eV": 3.68, "below_conduction_band_eV": 0.01, "kind": "shallow donor"}], "formation_energy_with_fermi_level_at_valence_band_top_eV": {"+1": -3.1, "0": 0.58}, "formation_energy_with_fermi_level_in_mid_gap_eV": -1.26, "growth_for_these_energies": {"favours_the_defect": "most", "chemical_potentials_from_elements_at_0_K_eV": {"Nb": -2.77, "Ti": -3.85}, "in_equilibrium_with": ["solid InO from Alexandria", "solid InNbO₄ from the Materials Project"]}}, "ground_state": {"method": "r²SCAN", "program": "our DFT code", "energy_above_hull_meV_per_atom": 0, "magnetic_order": "none"}, "notes_on_the_results": {"notes": ["Aligned by the mean electrostatic potential, HSE06's valence-band top lies 0.70 eV below r²SCAN's, and its conduction-band bottom 0.25 eV above r²SCAN's, whose gap is 2.74 eV with the supercell's settings. Unless it is said below, a deep level stays put while those edges move, so its depth changes by that edge's shift.", "The formation energies and levels are from single points in our DFT code with r²SCAN, at the same k-point, on the structures that VASP relaxed: the perfect cell's and the defect's at a charge of +1. The elements' energies are our DFT code's too, as the chemical potentials are. The structures, the spins, the orbitals that decide which states count and the band masses are VASP's. So are r²SCAN's own gap and band edges above.", "The level (+1/0) is shallow: no deeper state of its electron was found by a search that began in PBEsol, and a hydrogen-like model with a calculated band mass of 0.32 free-electron masses binds it by under 0.01 eV.", "At a charge of +1, it has 6 O at 1.88 to 2.26 Å, where Ti had 6 O at 1.81 to 2.27 Å.", "Where Nb has a partly filled d or f shell, its levels are less sure, since r²SCAN misplaces such a shell. At a charge of −1 the extra electrons spread widely from each of the search's usual starting structures that settled in PBEsol, whose conduction band lies too low. So four distorted starting structures were relaxed again at a k-point where that band lies 0.78 eV higher. None gave a settled structure with those electrons localised in the gap. A DX centre isn't ruled out.", "O₂ is taken as no richer than at 1000 K and 1 bar, and all else is at 0 K. With the Fermi level less than 3.10 eV above the valence-band top its energy is below zero, so it would form until it had pushed the Fermi level back."]}, "run_times": {"this_property": ["Our DFT code, r²SCAN single point, 3 runs: from 18 s (32 atoms, 30 k-points) to 4.7 min (128 atoms, 1 k-point, charged cell) on 4 vCPUs, summing to 7.7 min.", "Our DFT code, HSE06 single point with band energies (32 atoms, 30 k-points, bands at 3 k-points): 3.9 min on 16 vCPUs (AMD EPYC).", "Our DFT code, r²SCAN single point with band energies (32 atoms, 64 k-points, bands at 4 k-points): 13 s on 16 vCPUs (AMD EPYC).", "Our DFT code, r²SCAN DFPT Γ-point phonons, permittivity and Born charges with their ground state (32 atoms, 42 k-points, further k-points of its own for the field's response): 1.8 min on 16 vCPUs (AMD EPYC).", "pydefect, finite-size charge corrections, 11 runs: 2 to 3 s each on 4 vCPUs (Intel Xeon), summing to 24 s.", "Its runs, timed or not, include those on the perfect crystal, and any on an element, but not those behind its hull of competing phases."]}}